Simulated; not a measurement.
{"formula": "Mg2Si", "space_group": "Fm-3m", "property": "the optical frequencies, with the atoms that move in each", "method": {"name": "lattice dynamics at Γ, starting from the crystal as relaxed in r²SCAN", "program": "our DFT code", "run_in": "r²SCAN", "as_run": ["Our DFT code calculated the vibrations at Γ by perturbation theory in r²SCAN, for the relaxed crystal."], "in_general": "The harmonic frequencies at the zone centre of the primitive cell are calculated in the ground state's own method and magnetic order, for a metal or an insulator. They leave out the longitudinal shift, anharmonicity and the rest of the zone, so they can't show that a crystal is stable. Against 15 or more crystals' measurements, r²SCAN's and HSE06's highest frequency was typically 2 or 3% off, more if soft. Our DFT code gives the force constants, or VASP the forces on displaced atoms, from which our own scripts take them. The scripts impose the crystal's symmetry and the acoustic sum rule, and find the modes."}, "notes": ["Our DFT code calculated the vibrations at Γ by perturbation theory in r²SCAN, for the relaxed crystal."], "values": {"lowest_optical_vibration_at_Γ_in_cm⁻¹": 265, "highest_vibration_at_Γ_without_the_longitudinal_shift_in_cm⁻¹": 284}, "structure": {"cell": {"a": 6.338}, "sites": [["Mg", "8c", 0.25, 0.25, 0.25], ["Si", "4a", 0, 0, 0]], "relaxed_in": "r²SCAN", "starting_structure": "a measured one from the Crystallography Open Database"}, "notes_on_the_results": {"notes": ["Optical vibrations at Γ in cm⁻¹, each with the element that has the largest share of its kinetic energy: 265 (×3, 100% Mg), 284 (×3, 63% Si). In a polar crystal these are the transverse frequencies.", "Each element's frequency in cm⁻¹, if one of its atoms moved in every primitive cell, all in step, with the other atoms held, as a root mean square over sites and directions: Mg 223 and Si 226. The root mean square of all the frequencies at Γ, with the three acoustic ones as zero, is 224 cm⁻¹."]}, "run_times": {"this_calculation": ["Our DFT code, r²SCAN DFPT Γ-point phonons with their ground state (3 atoms, 6×6×6 k-mesh): 7 s on 4 vCPUs (Intel Xeon)."]}}